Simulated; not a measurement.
{"subject": "Diffusion of one B adatom on bare β-Si₃N₄(0001)", "series": ["Adatoms on bare β-Si₃N₄(0001), in which the adatom changes", "B adatoms on bare faces of compounds and semiconductors, in which the substrate changes"], "substrate": "The cell has H₁₈N₆₀Si₄₅ and one adatom, in 13.16 × 13.16 Å at 120°, and is 22.8 Å high. The slab was cut from the bulk crystal, with five atomic planes. Its lowest layers are held at the bulk's places, and their cut bonds are capped with H. Its top was annealed with the learned potential PET-MAD-S 1.6, and r²SCAN+rVV10 then chose among several forms. Its lattice constants are r²SCAN+rVV10's. This is the cleaved face, whose threefold Si and twofold N atoms have states in the gap. The crystal's own narrow channels run straight through the slab, to its held back. So a structure in which the slab's atoms have moved far can count some of that gain as binding. The clean slab was relaxed in each semilocal method, also from one random shake, which found nothing lower by over 0.02 eV.", "method": {"r²SCAN+rVV10": "Plane-wave PAW in the DFT code, with a cutoff of 510 eV (the middle of a smooth one), 2 × 2 k-points centred on Γ, Gaussian smearing of 0.01 eV extrapolated to zero, and a dipole correction. Spin is collinear, with a free moment. Each site and saddle is converged to 0.03 eV/Å on DFT's own forces, and each saddle's DFT curvature along its path is negative or nearly zero, unless a doubt says otherwise. Forces had an SCF tolerance of 1e-6 eV an atom, which is looser than the default. Each energy had the default, and the program's search for lower electronic states.", "rev-vdW-DF2": "Converged in the same way in the same cell, with a cutoff of 510 eV. Its points began at r²SCAN+rVV10's, and it had no search of its own for other sites or paths.", "PBEsol": "Converged in the same way in the same cell, with a cutoff of 510 eV. Its points began at r²SCAN+rVV10's, and it had no search of its own for other sites or paths.", "HSE06+D3(BJ)": "Single points on r²SCAN+rVV10's structures, at 510 eV, with the search for lower electronic states. D3 has its published weights, under which its coefficients can jump along a path, so the barriers are HSE06's without it. Only each route's highest saddle was repeated.", "search": "The learned potential PET-MAD-S v1.6.0 and then PET-OMat-S v1.0.0, corrected to this case's 311 r²SCAN+rVV10 points, proposed the structures. From 17 unlike places it found 38 sites and traced 79 paths between sites. Exchange with the surface's atoms isn't covered. Every energy here is DFT's, but which sites a saddle joins, and the stability of each point in other directions, rest on that corrected potential. Routes that stop at a minimum beneath the surface weren't sought.", "left_out": "The energies have no zero-point or thermal part, and no spin–orbit coupling. The cell is neutral, and the surface has no defects but those named."}, "known_errors": ["Against 87 measured barriers on flat faces, mostly of metals, r²SCAN+rVV10's median error is 26% (0.08 eV), more often too high than too low, which misses our mark of 20%. Between cases that share an adatom or a substrate and differ by over 0.1 eV, it has the right order in 169 of 186 pairs, with a mean error of 47% of the mean difference. The measurements have errors too, and those of different laboratories sometimes differ severalfold. Only 9 of them aren't on metals (Ge(001), Si(001), TiO2(110), graphene), and there the median error is 31% (0.09 eV), or 26% in PBEsol.", "Against 26 measured adsorption energies of metal atoms, nearly all on metals, r²SCAN+rVV10's median error is 26% (0.53 eV; always guessing the measured median gives 15%), and it binds too strongly in 21. That misses our mark of 10%.", "A harder search from other starts, begun on another potential, was made for 19 random cases of this sort (4 slower ones, on the less symmetric faces above all, had not ended, and may do worse). It changed 1 of 18 barriers by over 0.03 eV (+0.12 eV), and 3 more had a value in only one of the searches. Rearranged structures are only met by chance, and it met one over 0.1 eV below the usual search's lowest in 4 of those cases. In one its lowest site was 0.1 eV (3%) lower.", "Thicker or wider slabs of this sort weren't tried with an adatom."], "meanings": "An adsorption energy is from the clean slab and the free atom, and is negative where the atom binds. A barrier for hopping is the highest saddle on the lowest route that was found from the adatom's lowest site to a copy of it, less that site's energy. A structure counts as rearranged, and not as a site, if an atom of the slab has left its place, or if the adatom lies over 2 Å below where it would touch the slab from above (by covalent radii).", "doubts": ["Some of these results are doubtful; see the notes after them."], "energies_eV": {"barrier for hopping, in the easiest direction": {"r²SCAN+rVV10": 1.981, "HSE06": 2.103}, "adsorption energy": {"r²SCAN+rVV10": -6.832, "rev-vdW-DF2": -6.692, "PBEsol": -7.143, "HSE06+D3(BJ)": -6.939}, "adsorption energy in the rearranged structure": {"r²SCAN+rVV10": -8.207}}, "not_found": ["The barrier for hopping in the easiest direction isn't given in rev-vdW-DF2 and PBEsol, as another site is lower there, from which no route was traced."], "agreement_between_methods": ["The barrier for hopping spans 0.122 eV among these 2 methods, or 6% of their mean size.", "The adsorption energy spans 0.451 eV among these 4 methods, or 7% of their mean size.", "They agree on the sign of each energy that more than one of them gives."], "routes_in_r²SCAN+rVV10": {"barrier for hopping, in the easiest direction": "Routes of this height span the whole plane. On the corrected potential one of them has 22 moves, of 0.5, 0.3, 0.7, 0.4, 1.6, 0.2, 0.8, 0.1, 0.2, 1.0, 0.7, 0.3, 0.2, 0.2, 0.2, 0.3, 0.7, 1.0, 0.2, 0.1, 0.8 and 0.5 Å, and advances by (6.6, -3.8) Å. A move of under 0.3 Å is the surface's own rearrangement, such as a dimer's flip."}, "sites_and_saddles_in_r²SCAN+rVV10": {"lowest site": {"nearest_neighbours_A": "1 N at 1.28", "height_over_the_clean_slab's_outermost_atom_A": 0.72, "most_displaced_atom_of_the_slab": "Si, by 1.31 Å, with its neighbours 1 N at 1.73, 1 N at 1.75, 1 N at 1.76, 1 B at 1.99 Å", "adatom's_Bader_charge_e": 0.7, "adatom's_Hirshfeld_moment_muB": 0.0, "cell's_moment_muB": 1.0, "highest_filled_and_lowest_empty_level_at_the_sampled_k_points_from_the_vacuum_eV": {"r²SCAN+rVV10": [-5.82, -3.72], "HSE06+D3(BJ)": [-6.21, -3.49]}, "atoms_around_the_adatom_A": "B 0.00 0.00 0.00; N -0.14 1.27 -0.01; Si -0.43 -1.67 -0.99; N -2.13 -1.39 -1.04; Si -0.21 2.58 -1.02; N 0.48 -1.36 -2.46; N 0.28 -3.28 -0.96; N -1.21 2.40 -2.40; Si -2.67 -0.47 -2.46; N 3.58 -0.24 -0.92; Si 0.06 -0.54 -3.88; Si 1.27 -2.89 -2.44; N 0.77 3.85 -0.94; N 0.74 1.04 -3.87; Si 3.68 1.31 -1.28"}, "saddle of the hop": {"energy_over_the_lowest_site_eV": 1.981, "nearest_neighbours_A": "1 N at 1.31, 1 N at 1.79, 1 Si at 1.87", "height_over_the_clean_slab's_outermost_atom_A": 0.35, "most_displaced_atom_of_the_slab": "Si, by 1.31 Å, with its neighbours 1 N at 1.71, 1 N at 1.74, 1 B at 1.87, 1 N at 2.03 Å", "adatom's_Bader_charge_e": 0.96, "adatom's_Hirshfeld_moment_muB": 0.0, "cell's_moment_muB": 1.0, "highest_filled_and_lowest_empty_level_at_the_sampled_k_points_from_the_vacuum_eV": {"r²SCAN+rVV10": [-5.64, -3.39], "HSE06+D3(BJ)": [-6.02, -3.22]}, "adatom's_rough_share_of_the_motion_along_the_path": 0.52, "atoms_around_the_adatom_A": "B 0.00 0.00 0.00; N 0.66 -1.00 -0.53; N -1.72 0.38 -0.32; Si -0.25 1.75 -0.63; N 0.47 1.69 -2.18; Si 1.12 -1.74 -1.96; Si -2.58 -0.98 -0.86; N -1.49 2.97 -0.69; N -1.89 -1.89 -2.10; Si -2.84 1.85 -0.51; Si 0.02 0.70 -3.50; N 0.74 -0.88 -3.47; N 2.42 2.96 -0.62; N -1.71 0.51 -3.46; N 0.48 -3.33 -2.04; Si 1.59 3.00 -2.09; N 2.88 -1.95 -2.05"}, "other site 1": {"energy_over_the_lowest_site_eV": 0.221, "nearest_neighbours_A": "1 N at 1.51, 1 N at 1.52, 1 N at 1.55", "height_over_the_clean_slab's_outermost_atom_A": -0.35, "most_displaced_atom_of_the_slab": "N, by 1.30 Å, with its neighbours 1 B at 1.52, 1 Si at 1.85, 1 Si at 1.87 Å", "adatom's_Bader_charge_e": 2.23, "adatom's_Hirshfeld_moment_muB": -0.01, "cell's_moment_muB": 1.0, "highest_filled_and_lowest_empty_level_at_the_sampled_k_points_from_the_vacuum_eV": {"r²SCAN+rVV10": [-5.57, -3.45]}, "atoms_around_the_adatom_A": "B 0.00 0.00 0.00; N -1.27 -0.81 -0.05; N 1.50 -0.21 0.10; N -0.13 1.54 -0.05; Si 1.59 1.65 -0.08; Si -0.98 2.16 -1.43; Si -2.78 0.39 -0.17; Si -1.29 -2.23 -1.25; N -2.15 0.95 -1.65; Si 2.67 -0.32 -1.32; N 0.39 -2.68 -1.31; N 2.35 1.36 -1.57; N 0.00 2.19 -2.86; Si 0.79 -3.52 0.17; N -1.79 -1.59 -2.80; N 2.27 -1.23 -2.77; Si -2.57 -0.05 -2.90; Si 1.72 2.09 -2.91; N 2.21 3.36 0.33; Si 1.31 -2.68 -2.78"}, "other site 2": {"energy_over_the_lowest_site_eV": 0.258, "nearest_neighbours_A": "2 N at 1.51, 1 N at 1.55", "height_over_the_clean_slab's_outermost_atom_A": -0.35, "most_displaced_atom_of_the_slab": "N, by 1.31 Å, with its neighbours 1 B at 1.51, 1 Si at 1.84, 1 Si at 1.86 Å", "adatom's_Bader_charge_e": 2.23, "adatom's_Hirshfeld_moment_muB": 0.0, "cell's_moment_muB": 1.0, "highest_filled_and_lowest_empty_level_at_the_sampled_k_points_from_the_vacuum_eV": {"r²SCAN+rVV10": [-5.75, -3.54]}, "atoms_around_the_adatom_A": "B 0.00 0.00 0.00; N -1.27 -0.82 -0.05; N 1.50 -0.20 0.10; N -0.14 1.54 -0.05; Si 1.58 1.65 -0.09; Si -0.99 2.16 -1.43; Si -2.78 0.38 -0.17; Si -1.29 -2.23 -1.24; N -2.14 0.94 -1.65; Si 2.67 -0.32 -1.31; N 0.39 -2.67 -1.32; N 2.35 1.35 -1.57; N -0.01 2.19 -2.86; N -1.78 -1.60 -2.80; N 2.26 -1.23 -2.78; Si -2.57 -0.06 -2.91; Si 1.13 -3.75 -0.24; Si 1.71 2.08 -2.92; N 2.20 3.36 0.32; Si 1.30 -2.66 -2.80"}, "other site 3": {"energy_over_the_lowest_site_eV": 0.496, "nearest_neighbours_A": "1 N at 1.28", "height_over_the_clean_slab's_outermost_atom_A": 0.36, "most_displaced_atom_of_the_slab": "Si, by 1.15 Å, with its neighbours 1 N at 1.73, 1 N at 1.74, 1 N at 1.77, 1 B at 1.96, 1 Si at 2.51 Å", "adatom's_Bader_charge_e": 0.71, "adatom's_Hirshfeld_moment_muB": 0.0, "cell's_moment_muB": 1.0, "highest_filled_and_lowest_empty_level_at_the_sampled_k_points_from_the_vacuum_eV": {"r²SCAN+rVV10": [-5.67, -3.36]}, "atoms_around_the_adatom_A": "B 0.00 0.00 0.00; N 0.85 0.81 -0.51; Si -0.46 -1.78 -0.67; N -1.02 -1.06 -2.14; N 1.08 -2.53 -0.37; Si 1.48 1.33 -2.00; N -3.13 0.06 -0.60; Si -2.72 -0.72 -2.04; Si -0.02 -0.94 -3.51; N 0.97 0.50 -3.47; N -1.23 -3.37 -0.68; Si 2.69 -2.42 -0.83; N 0.87 2.96 -2.10; Si 0.16 3.82 -0.83; N 3.10 -1.29 -2.05; N 3.20 1.47 -2.00; N -1.41 3.82 -0.58"}, "rearranged structure": {"energy_over_the_lowest_site_eV": -1.376, "nearest_neighbours_A": "1 N at 1.30, 1 N at 1.38", "height_over_the_clean_slab's_outermost_atom_A": 0.47, "most_displaced_atom_of_the_slab": "N, by 2.36 Å, with its neighbours 1 B at 1.30, 1 Si at 1.67 Å", "adatom's_Bader_charge_e": 2.23, "adatom's_Hirshfeld_moment_muB": 0.0, "cell's_moment_muB": 1.0, "highest_filled_and_lowest_empty_level_at_the_sampled_k_points_from_the_vacuum_eV": {"r²SCAN+rVV10": [-5.78, -3.93]}, "atoms_around_the_adatom_A": "B 0.00 0.00 0.00; N 0.87 -0.81 0.54; N -0.92 0.71 -0.74; Si 1.86 -1.34 -0.69; Si -2.42 -0.32 -0.48; Si -0.36 1.60 -2.14; N 1.35 -0.90 -2.28; N 1.37 1.85 -2.00; Si 2.41 0.49 -2.26; N 3.25 -0.18 -0.85; N -2.85 -0.62 -2.16; N -0.86 0.75 -3.61; N 2.30 -3.03 -0.76; N -1.01 3.18 -2.20; Si -1.90 -0.67 -3.59; Si 0.82 -1.82 -3.61; N -0.89 -2.10 -3.52"}}, "clean_surface": {"band_edges_on_a_Γ_centred_3x3_mesh_from_the_vacuum_eV": {"r²SCAN+rVV10": [-6.19, -3.34], "HSE06+D3(BJ)": [-6.75, -3.02]}, "the_same_at_the_k_points_of_the_adatom's_runs,_which_can_miss_the_edges": {"r²SCAN+rVV10": [-6.19, -3.35], "HSE06+D3(BJ)": [-6.75, -3.03]}}, "free_atom": {"moment_muB": {"r²SCAN+rVV10": 1.0, "rev-vdW-DF2": 1.0, "PBEsol": 1.0, "HSE06+D3(BJ)": 1.0}}, "notes_on_the_results": {"doubts": ["The search in r²SCAN+rVV10 ended with a site or path that DFT hadn't converged and that might change a barrier.", "The search in r²SCAN+rVV10 stopped at its limit of paths or time, with rival routes untraced, so a barrier may be too high, and the direction that is called the easiest is only the easiest that was found.", "In r²SCAN+rVV10 the routes are those of an earlier round of the search. The last round's corrected potential lost one of them, or put its site or top at a point that DFT hadn't converged, within 0.1 eV.", "The search met a structure in which the atom has gone beneath the surface, or displaced or reacted with its atoms, and which is 1.38 eV lower in r²SCAN+rVV10. So any barriers are those of a metastable adatom, and the barrier to that structure, which wasn't calculated, may be lower.", "In r²SCAN+rVV10 a path between sites that is lower than the hop leads down into a rearranged structure, on the corrected potential. It wasn't counted as a hop, so the atom may well sink or react before it hops, and no rates are given.", "At the lowest site an atom far from the adatom has moved by 1.3 Å, so its energy probably depends on the cell's size.", "At the other site 2 an atom far from the adatom has moved by 0.4 Å, so its energy probably depends on the cell's size.", "At the rearranged structure an atom far from the adatom has moved by 1.5 Å, so its energy probably depends on the cell's size.", "For the other site 1, the program warned in rev-vdW-DF2 that it couldn't confirm the electronic state as the lowest.", "For the lowest site and other site 1, the program warned in PBEsol that it couldn't confirm the electronic state as the lowest."]}, "run_times": ["r²SCAN+rVV10 relaxation of a clean slab (123 atoms): 97 s on 16 vCPUs (AMD EPYC).", "search for sites and paths on the learned potential PET-MAD-S v1.6.0 (124 atoms): 5,582 s on 16 vCPUs (AMD EPYC).", "r²SCAN+rVV10 single points that steer the search in the DFT code, 16 runs (124 atoms): 64 to 307 s each on 16 vCPUs (AMD EPYC, Intel Xeon).", "search for sites and paths on the learned potential PET-OMat-S v1.0.0, corrected to the DFT points so far, 10 runs (124 atoms): 10,054 to 16,405 s each on 16 vCPUs (AMD EPYC, Intel Xeon).", "r²SCAN+rVV10 single points that steer the search in the DFT code, 29 runs (124 atoms): 9 to 22 s each on one H100.", "r²SCAN+rVV10 points that settle a minimum, and its search for lower states, in the DFT code, 12 runs (124 atoms): 28 to 106 s each on one H100.", "r²SCAN+rVV10 points that settle a saddle, and its search for lower states, in the DFT code, 19 runs (124 atoms): 44 to 256 s each on one H100.", "r²SCAN+rVV10 single point of a clean slab, with the search for lower states, in the DFT code (123 atoms): 93 s on 16 vCPUs (AMD EPYC).", "r²SCAN+rVV10 states of a free atom in the DFT code (1 atoms): 610 s on 8 vCPUs (Intel Xeon).", "r²SCAN+rVV10 single point of a clean slab, for its band edges, in the DFT code (123 atoms): 9 s on one H200.", "r²SCAN+rVV10 single points for the adatom's vibrations in the DFT code, 2 runs (124 atoms): 25 s each on one H100.", "rev-vdW-DF2 relaxation of a clean slab, 2 runs (123 atoms): 43 to 146 s each on 16 vCPUs (AMD EPYC).", "rev-vdW-DF2 single point of a clean slab, with the search for lower states, in the DFT code (123 atoms): 86 s on 16 vCPUs (AMD EPYC).", "rev-vdW-DF2 states of a free atom in the DFT code (1 atoms): 154 s on 8 vCPUs (AMD EPYC 9755).", "rev-vdW-DF2 points that settle a saddle, and its search for lower states, in the DFT code (124 atoms): 34 s on one H100.", "rev-vdW-DF2 points that settle a minimum, and its search for lower states, in the DFT code, 3 runs (124 atoms): 27 to 39 s each on one H100.", "PBEsol relaxation of a clean slab, 2 runs (123 atoms): 29 to 96 s each on 16 vCPUs (AMD EPYC).", "PBEsol single point of a clean slab, with the search for lower states, in the DFT code (123 atoms): 79 s on 16 vCPUs (AMD EPYC).", "PBEsol states of a free atom in the DFT code (1 atoms): 92 s on 8 vCPUs (AMD EPYC).", "PBEsol points that settle a saddle, and its search for lower states, in the DFT code (124 atoms): 34 s on one H100.", "PBEsol points that settle a minimum, and its search for lower states, in the DFT code, 3 runs (124 atoms): 26 to 39 s each on one H100.", "HSE06+D3(BJ) single point of a clean slab, with the search for lower states, in the DFT code (123 atoms): 34 s on one H100.", "HSE06+D3(BJ) states of a free atom in the DFT code (1 atoms): 229 s on 8 vCPUs (Intel Xeon).", "HSE06+D3(BJ) single point of a clean slab, for its band edges, in the DFT code (123 atoms): 9 s on one H100.", "HSE06+D3(BJ) single points, with the search for lower states, in the DFT code (124 atoms): 56 s on one H100."]}